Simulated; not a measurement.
{"formula": "Ba2MgPd3As4", "space_group": "P-4m2", "property": "Bader charges", "method": {"name": "r²SCAN, with Bader's analysis of the density", "program": "our DFT code", "known_error": "In our tests on over 100 crystals, our DFT code's and VASP's mean charges of an element differed by 0.01 e in the median, and by about 0.3 e at most, in perchlorates, where our DFT code's match a calculation with all the electrons."}, "notes": ["Sites are numbered by element in the order of the structure's list, and are given only where an element's atoms differ by 0.05 e or more.", "A Bader charge is not an oxidation state: in a salt it's usually smaller, and in an alloy it also counts how the atoms share the space.", "Our own script averages the atoms' charges, and gives any maximum of the density on a bond between two like atoms of a non-metal or metalloid to those atoms.", "Electrons between the atoms, as in an electride, count as an atom's unless the density has a maximum there."], "structure": {"cell": {"a": 4.523, "c": 10.642}, "sites": [["Ba", "2g", 0, 0.5, 0.2593], ["Mg", "1a", 0, 0, 0], ["Pd", "1b", 0.5, 0.5, 0], ["Pd", "2g", 0, 0.5, 0.611], ["As", "1c", 0.5, 0.5, 0.5], ["As", "1d", 0, 0, 0.5], ["As", "2g", 0, 0.5, 0.8608]], "relaxed_in": "r²SCAN", "starting_structure": "a calculated one from the Alexandria database"}, "values": {"mean_charges_e": {"Ba": 1.29, "Mg": 1.59, "Pd": -0.41, "As": -0.74}, "charges_of_unlike_sites_e": {"Pd1": -0.5, "Pd2": -0.36, "As1": -0.23, "As2": -0.25, "As3": -1.23}, "mean_basin_volumes_Å3": {"Ba": 25.0, "Mg": 6.7, "Pd": 20.8, "As": 24.7}}, "ground_state": {"method": "r²SCAN", "program": "our DFT code", "energy_above_hull_meV_per_atom": 33, "magnetic_order": "none"}, "run_times": {"this_property": ["Our DFT code, r²SCAN single point with Bader charges (10 atoms, 384 k-points): 41 s on 4 vCPUs (AMD EPYC)."]}}